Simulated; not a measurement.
{"formula": "C12H15N3O", "space_group": "P-1", "property": "band gap under pressure", "method": {"name": "r²SCAN+rVV10, from cells of slightly less and more volume with the shape and atoms relaxed, at 0 K", "program": "dft", "known_error": "In our tests of r²SCAN on nine mostly stiff crystals without moments, the gap's dE/d ln V was on average 1.0 eV from the measured one and its dE/dP 7 meV per GPa, though a soft crystal's error per GPa can be many times that."}, "notes": ["Its molecules, chains or layers are only weakly bound to one another, so the modulus, and any slope per GPa, is rough.", "The remaining notes are on the crystal's structure and ground state.", "In a crystal of molecules, the gap in r²SCAN+rVV10 was typically 35 to 45% narrower than by G₀W₀ in our tests."], "values": {"gap_slope_with_pressure_meV_per_GPa": -88.0, "gap_slope_with_log_volume_eV": 1.05, "least_direct_gap_slope_with_log_volume_eV": 1.11, "hydrostatic_bulk_modulus_GPa": 11.9}, "structure": {"cell": {"a": 5.931, "b": 6.56, "c": 14.028, "alpha": 96.96, "beta": 90.91, "gamma": 100.57}, "sites": [["C", "2i", -0.0138, 0.2232, 0.1229], ["C", "2i", 0.0561, 0.8658, 0.7927], ["C", "2i", 0.0508, 0.9129, 0.3318], ["C", "2i", 0.0761, 0.7967, 0.5652], ["C", "2i", 0.0785, 0.3141, 0.6921], ["C", "2i", 0.0967, 0.0209, 0.2427], ["C", "2i", 0.1826, 0.2043, 0.0716], ["C", "2i", 0.2262, 0.3049, 0.9815], ["C", "2i", 0.2928, 0.0007, 0.1919], ["C", "2i", 0.3214, 0.2922, 0.6721], ["C", "2i", 0.3356, 0.0923, 0.108], ["C", "2i", 0.5214, 0.4589, 0.7023], ["H", "2i", 0.0255, 0.4181, 0.6439], ["H", "2i", 0.0563, 0.3811, 0.7656], ["H", "2i", 0.1357, 0.6902, 0.9037], ["H", "2i", 0.0733, 0.2684, 0.9335], ["H", "2i", 0.2094, 0.8459, 0.7541], ["H", "2i", 0.2115, 0.9236, 0.3726], ["H", "2i", 0.224, 0.5694, 0.4956], ["H", "2i", 0.2708, 0.4752, 0.9982], ["H", "2i", 0.367, 0.2522, 0.9424], ["H", "2i", 0.3205, 0.5817, 0.3253], ["H", "2i", 0.4143, 0.8089, 0.5313], ["H", "2i", 0.4152, 0.9156, 0.2193], ["H", "2i", 0.4924, 0.0785, 0.071], ["H", "2i", 0.5, 0.6047, 0.6761], ["H", "2i", 0.4618, 0.5087, 0.2191], ["O", "2i", 0.1234, 0.305, 0.4388], ["N", "2i", 0.1165, 0.9997, 0.6076], ["N", "2i", 0.2571, 0.7185, 0.5305], ["N", "2i", 0.3364, 0.1167, 0.6231]], "relaxed_in": "r²SCAN+rVV10", "starting_structure": "a measured one from the Crystallography Open Database"}, "ground_state": {"method": "r²SCAN+rVV10", "program": "dft", "energy_above_hull_meV_per_atom": 154, "band_gap_eV": 3.46, "magnetic_order": "none"}, "notes_on_the_results": {"notes": ["With 2% less and more volume (steps of 0.02 in ln V), and the shape and atoms relaxed, the pressure changes by +0.26 and −0.21 GPa, which is a bulk modulus of 11.9 GPa. Each 1% of volume changes a by 0.39%, b by 0.36% and c by 0.29%, and the angles too.", "The r²SCAN+rVV10 gap changes by −20 meV when squeezed and by +22 meV when stretched, so dE/d ln V is 1.05 eV and dE/dP is −88.0 meV per GPa.", "The least direct gap changes by −22 meV when squeezed and by +23 meV when stretched, so its dE/d ln V is 1.11 eV and its dE/dP is −92.8 meV per GPa.", "The remaining notes are on the crystal's structure and ground state.", "Its volume ends 8% smaller than in the measured structure from which it began. The calculation leaves out thermal and zero-point expansion."]}, "run_times": {"this_property": ["r²SCAN+rVV10 relaxation in a fixed cell, 11 runs (62 atoms, 80 k-points): from 26 s (1 step) to 2.7 min (10 steps) on 16 vCPUs (Intel Xeon), summing to 18 min.", "r²SCAN+rVV10 single point with band energies, 3 runs (62 atoms, 18 k-points): from 14 s (bands at 62 k-points) to 25 s (bands at 56 k-points) on 16 vCPUs (Intel Xeon), summing to 62 s.", "Together these used 5.0 vCPU-hours."]}}